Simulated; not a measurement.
{"formula": "AgAlO2", "space_group": "Pna2_1", "property": "point defect", "of": {"defect": "Si on Al's site"}, "method": {"name": "DD-RSH-CAM supercell at one k-point, with the atoms held where r²SCAN left them after a search in PBEsol, and corrected for its size", "program": "VASP 6.6.1, with our DFT code for the band gap and the permittivities, and pydefect 0.10.1 for the correction", "known_error": "Seventeen donors' levels were 0.19 eV from measured ones on average, but the six deeper than 0.1 eV were 0.4 off and the worst 1.7."}, "notes": ["Charges from +1 to −1 were calculated, in a supercell of 64 atoms whose images lie 10.3 Å apart. There, at one mean-value k-point, away from Γ, VASP relaxed eight defect structures with PBEsol, and then, with r²SCAN, the best at each charge that the defect held. A relaxation stops, often at its first step in the second functional, once it is predicted to gain under 4 meV more in the first or 8 meV in the second, and that gain is counted. One that runs out of steps may have up to 50 meV left. The size correction (after Kumagai and Oba) uses a static permittivity of 7.6 to 9.8 by axis.", "Only the nearest neighbours are listed, so longer bonds may be left out.", "The remaining notes are on the crystal's structure and ground state.", "A real form can lie above another if it is made at high pressure or temperature. DFT can also misrank two forms, as r²SCAN puts rutile above anatase, and hcp Co above bcc.", "r²SCAN puts Cu's and Ag's filled d levels too high, so such a compound's gap is typically 0.8 to 1.5 eV too narrow, and can close."], "caution": "Some of these results are doubtful; see the notes after them.", "values": {"host_band_gap_eV": 3.89, "stable_charges": [1, 0], "transition_levels": [{"charges": "+1/0", "above_valence_band_eV": 3.82, "below_conduction_band_eV": 0.07, "kind": "shallow donor"}]}, "structure": {"cell": {"a": 5.395, "b": 6.97, "c": 5.417}, "sites": [["Ag", "4a", 0.053, 0.135, 0], ["Al", "4a", 0.0643, 0.6245, -0.0002], ["O", "4a", 0.0313, 0.5682, 0.3145], ["O", "4a", 0.1217, 0.1735, 0.4355]], "relaxed_in": "r²SCAN", "starting_structure": "a measured one from the Crystallography Open Database"}, "ground_state": {"method": "r²SCAN", "program": "our DFT code", "energy_above_hull_meV_per_atom": 83, "magnetic_order": "none"}, "notes_on_the_results": {"notes": ["VASP then ran DD-RSH-CAM on two of the defect's structures and on the perfect cell, with the atoms held. Those are the states that were stable in r²SCAN or might become so, and the hybrid hasn't tested any other charge. The valence-band top is the perfect cell's highest level, moved by r²SCAN's step from its k-point to the true top, and the gap of 3.9 eV is DD-RSH-CAM's by our DFT code. DD-RSH-CAM's share of exact exchange falls from 100% at short range to 26% at long range, which is the inverse of the crystal's electronic permittivity, and is half way between at 0.3 Å.", "As the Fermi level rises through the gap, the defect's charge goes from +1 to 0. (+1/0) is shallow: no deeper state of its electron was found, and a hydrogen-like model with a calculated band mass of 0.39 free-electron masses binds it by roughly 0.069 eV. No negative state was found to be stable in the gap.", "Counting from the valence-band top, the study from r²SCAN's energies, in HSE06's gap of 2.4 eV, has (+1/0) shallow, about 0.069 eV from the conduction-band bottom by a hydrogen-like model.", "At a charge of +1, it has 4 O at 1.64 Å, where Al had 4 O at 1.76 Å.", "In DD-RSH-CAM some of the charge is in a band at a charge of 0, so that state is left out.", "At a charge of −1 the extra electrons spread widely from each of the search's usual starting structures that settled in PBEsol, whose conduction band lies too low. So four distorted starting structures were relaxed again at a k-point where that band lies 1.06 eV higher. None gave a settled structure with those electrons localised in the gap. A DX centre isn't ruled out.", "These further numbers aren't settled. A state at a charge of 0 isn't counted, since some of the charge is in a band. If it is counted, then by DD-RSH-CAM's own states, at +1 and 0, (+1/0) lies 0.26 eV below the conduction-band bottom. The energy of so spread an electron depends on the cell. At its one k-point, the perfect crystal's lowest empty level lies 0.59 eV above the conduction-band bottom, and the electron gains up to 0.49 eV by exchange with itself.", "A shallow level's depth isn't the hybrid's own, since the model takes its mass and permittivity from the study in r²SCAN. In our tests on nine oxides of Zn, Cd or main-group metals, DD-RSH-CAM's gap was always wider than the measured one, by 0.7 eV on average. So this gap may be too wide, and levels may lie nearer one edge or both than is given.", "The remaining notes are on the crystal's structure and ground state.", "The crystal lies 83 meV per atom above another structure of this formula, a measured one (COD 1509232) in space group P6_3/mmc."]}, "run_times": {"this_property": ["Our DFT code, r²SCAN DFPT permittivity and Born charges with their ground state (16 atoms, 96 k-points, further k-points of its own for the field's response): 37 s on 16 vCPUs (AMD EPYC).", "Our DFT code, RPA@r²SCAN dielectric matrix at one q-point with its ground state (16 atoms, 2 k-points, 850 empty bands, 150 eV screening cutoff): 13 s on 16 vCPUs (AMD EPYC).", "Our DFT code, DD-RSH-CAM single point (16 atoms, 90 k-points): 1.7 min on 16 vCPUs (AMD EPYC).", "Our DFT code, r²SCAN single point (16 atoms, 54 k-points): 9 s on 4 vCPUs (AMD EPYC).", "Our DFT code, HSE06 single point (16 atoms, 90 k-points): 58 s on 16 vCPUs (AMD EPYC).", "Our DFT code, r²SCAN single point with band energies (16 atoms, 108 k-points, bands at 4 k-points): 19 s on 4 vCPUs (AMD EPYC).", "Our DFT code, r²SCAN DFPT Γ-point phonons, permittivity and Born charges with their ground state (16 atoms, 96 k-points, further k-points of its own for the field's response): 84 s on 16 vCPUs (AMD EPYC).", "pydefect, finite-size charge corrections, 8 runs: 2 to 3 s each on 4 vCPUs (AMD EPYC), summing to 19 s.", "Its runs, timed or not, include those on the perfect crystal, and the semilocal search for the defect's structures."]}}